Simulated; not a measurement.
{"formula": "BaTb2NiO5", "space_group": "Immm", "property": "phonon spectrum", "method": {"name": "harmonic phonons by finite displacements in r²SCAN+U", "program": "Our DFT code for the forces and phonopy 4.13 for the interpolation, with our own scripts for the force constants and sums", "known_error": "In our tests of r²SCAN on magnetic insulators, mostly with a U, the highest optical frequency at Γ, without any longitudinal shift, was typically 1% from the measured one and at worst 35% (17 crystals), and the entropy, which lacks the spins' part, up to 22% too low (4)."}, "notes": ["The force constants are from frozen waves at 6 distinct wavevectors, on a superlattice that is at least 7 Å across.", "Its magnetic state has less symmetry than its space group, as has any distortion that comes with it, which can split modes, and where it makes two kinds of one named point, the softer is listed.", "The LO–TO splitting is from Born charges and ε∞ found by perturbation theory in our DFT code with PBEsol+U, on the crystal as relaxed in PBEsol+U, with a U of 6.2 eV on Ni, so the longitudinal modes and the highest frequency are less sure than the rest.", "The optical frequencies at Γ are without the shift of the longitudinal modes.", "On a superlattice under 10 Å across the displacements may be off by 5% or more, since it has few of the long waves on which they rest.", "The sums over the modes are given whether or not the crystal survives to each temperature, and leave out anharmonicity, thermal expansion and the spins' part.", "The sums also lack the part of the 4f electrons that are held in the core.", "An instability between the calculated wavevectors could be missed, as could a weak one to a uniform strain.", "The Debye temperature is that of a Debye spectrum with the same mean frequency, and can lie far from the usual one, which rests on the sound waves.", "The dispersion's lines are in the reciprocal axes of the conventional cell, and run from Γ up to the wave that doubles the primitive cell. A point with * is interpolated, which is least sure for the lowest branches, and can make a real mode imaginary. At ζ = 0 the longitudinal modes have their shift for that direction. On a superlattice under 10 Å across, a low mode with * can be off by half or more, as one was in our test of HfVGe. The moments make some equivalent directions unlike. Each line is only one of those, and its indices don't say which.", "Wavevectors q are in the reciprocal axes of the conventional cell.", "Our tests of these vibrations against measurement had no crystal with a partly filled 4f shell in the core.", "The remaining notes are on the crystal's structure and ground state.", "Tb is calculated as trivalent, with its 4f electrons held in the core, so their moment and levels are left out. Its PAW file is pslibrary's, regenerated with an added f projector that was set by agreement with VASP.", "Tb's filled 4f level can really lie above the anions' bands, and narrow the gap greatly.", "In our tests on oxides of divalent Mn or Ni, the gap in r²SCAN with a U was mostly too narrow, by up to 1.8 eV.", "r²SCAN+U can choose the wrong magnetic order, or give one to a crystal that really has none."], "values": {"has_imaginary_modes": false, "highest_frequency_cm-1": 791, "optical_frequencies_at_gamma_cm-1": [46, 94, 107, 118, 120, 173, 175, 177, 179, 203, 205, 252, 267, 308, 313, 314, 338, 381, 418, 429, 429, 530, 573, 765], "highest_longitudinal_frequency_at_gamma_cm-1": 791, "frequencies_at_zone_boundary_cm-1": {"q = (0, 0, 1)": [38, 70, 71, 80, 97, 113, 113, 144, 144, 172, 183, 185, 196, 209, 248, 257, 279, 331, 334, 370, 398, 444, 456, 491, 540, 604, 765], "q = (0, 1/2, 1/2)": [41, 72, 77, 85, 99, 101, 133, 141, 158, 173, 177, 196, 230, 257, 274, 294, 321, 322, 337, 342, 402, 411, 468, 483, 560, 563, 765], "q = (1/2, 0, 1/2)": [70, 82, 86, 105, 116, 117, 132, 135, 144, 156, 173, 199, 221, 241, 281, 289, 315, 332, 371, 380, 396, 403, 438, 447, 533, 544, 749], "q = (1/2, 1/2, 0)": [81, 86, 97, 101, 108, 132, 143, 143, 150, 163, 184, 211, 244, 246, 294, 304, 336, 344, 345, 390, 405, 408, 451, 454, 500, 534, 748]}, "dispersion_cm-1": {"(ζ, 0, 0)": {"ζ = 0": [0, 0, 0, 61, 94, 107, 118, 120, 173, 175, 177, 203, 205, 224, 252, 267, 313, 314, 338, 381, 418, 429, 429, 455, 530, 573, 791], "ζ = 1/2*": [73, 79, 87, 105, 118, 125, 126, 143, 146, 153, 179, 179, 218, 250, 263, 313, 313, 333, 366, 380, 396, 403, 435, 451, 528, 548, 749], "ζ = 1": [38, 70, 71, 80, 97, 113, 113, 144, 144, 172, 183, 185, 196, 209, 248, 257, 279, 331, 334, 370, 398, 444, 456, 491, 540, 604, 765]}, "(0, ζ, 0)": {"ζ = 0": [0, 0, 0, 46, 97, 107, 118, 143, 173, 175, 178, 179, 203, 205, 252, 308, 313, 314, 330, 338, 418, 429, 429, 530, 532, 573, 765], "ζ = 1/2*": [41, 72, 76, 90, 96, 99, 125, 142, 169, 170, 177, 194, 233, 260, 269, 290, 317, 328, 334, 342, 406, 414, 464, 484, 558, 564, 765], "ζ = 1": [38, 70, 71, 80, 97, 113, 113, 144, 144, 172, 183, 185, 196, 209, 248, 257, 279, 331, 334, 370, 398, 444, 456, 491, 540, 604, 765]}, "(0, 0, ζ)": {"ζ = 0": [0, 0, 0, 46, 94, 114, 118, 120, 173, 175, 177, 179, 203, 221, 252, 267, 308, 313, 338, 381, 395, 429, 429, 530, 539, 584, 765], "ζ = 1/2*": [37, 38, 58, 79, 90, 108, 116, 116, 162, 171, 181, 190, 206, 210, 254, 257, 291, 326, 336, 375, 396, 437, 440, 509, 541, 596, 765], "ζ = 1": [38, 70, 71, 80, 97, 113, 113, 144, 144, 172, 183, 185, 196, 209, 248, 257, 279, 331, 334, 370, 398, 444, 456, 491, 540, 604, 765]}}, "density_of_states": {"bin_width_cm-1": 40, "percent_of_modes": [0, 6, 16, 12, 9, 5, 8, 7, 8, 6, 7, 4, 3, 5, 1, 0, 0, 0, 1, 2]}, "mean_frequency_cm-1": 277, "mean_frequency_by_element_cm-1": {"Ba": 93, "Tb": 147, "Ni": 230, "O": 375}, "debye_temperature_of_the_mean_frequency_K": 531, "widest_gap_cm-1": 144, "branch_groups": [{"branches": 26, "range_cm-1": [0, 604], "kinetic_energy_percent": {"O": 54, "Tb": 23, "Ba": 12, "Ni": 11}}, {"branches": 1, "range_cm-1": [748, 791], "kinetic_energy_percent": {"O": 90}}], "zero_point_energy_meV_per_atom": 51.5, "vibrational_free_energy_meV_per_atom": {"50 K": 51, "100 K": 49, "200 K": 36, "298 K": 14, "600 K": -92, "1000 K": -289}, "vibrational_entropy_J_per_K_mol_atoms": {"50 K": 2.2, "100 K": 7.4, "200 K": 17.4, "298 K": 25.2, "600 K": 41.0, "1000 K": 53.3}, "isochoric_heat_capacity_J_per_K_mol_atoms": {"50 K": 4.7, "100 K": 10.8, "200 K": 17.8, "298 K": 20.9, "600 K": 23.8, "1000 K": 24.5}, "isochoric_specific_heat_at_298_K_J_per_g_K": 0.317, "mean_on_site_force_constant_N_per_m": {"Ba": 83, "Tb": 249, "Ni": 249, "O": 155}, "rms_displacement_along_one_axis_at_298_K_Å": {"Ba": 0.094, "Tb": 0.061, "Ni": 0.074, "O": 0.087}, "rms_displacement_along_one_axis_at_0_K_Å": {"Ba": 0.039, "Tb": 0.029, "Ni": 0.04, "O": 0.059}, "rms_displacement_by_axis_at_298_K_Å": {"Ba": {"a": 0.111, "b": 0.082, "c": 0.085}, "Tb": {"a": 0.065, "b": 0.061, "c": 0.057}, "Ni": {"a": 0.05, "b": 0.088, "c": 0.077}, "O": {"a": 0.085, "b": 0.095, "c": 0.082}}}, "structure": {"cell": {"a": 3.775, "b": 5.781, "c": 11.396}, "sites": [["Ba", "2a", 0, 0, 0], ["Tb", "4j", 0.5, 0, 0.2971], ["Ni", "2c", 0.5, 0.5, 0], ["O", "2d", 0.5, 0, 0.5], ["O", "8l", 0, 0.2401, 0.3512]], "relaxed_in": "r²SCAN+U (U = 2.4 eV on Ni)", "starting_structure": "a calculated one from the Materials Project"}, "ground_state": {"method": "r²SCAN+U", "program": "our DFT code", "energy_above_hull_meV_per_atom": 3, "magnetic_order_without_4f_moments": "antiferromagnetic"}, "notes_on_the_results": {"notes": ["The zone's boundary is listed only where a wave doubles the cell. The softest mode there has 99% of its kinetic energy on Ba, and moves the atoms mostly along a. Ba moves furthest.", "The forces are those of its calculated antiferromagnetic order at 0 K."]}, "run_times": {"this_property": ["Our DFT code, r²SCAN+U single point, 82 runs (spin-polarised): from 7 s (18 atoms, 64 k-points) to 35 s (36 atoms, 32 k-points) on 16 vCPUs (AMD EPYC), summing to 31 min.", "Our DFT code, PBEsol+U single point (18 atoms, 36 k-points, spin-polarised): 23 s on 4 vCPUs (AMD EPYC).", "Our DFT code, PBEsol+U single point (18 atoms, 200 k-points, spin-polarised): 20 s on 16 vCPUs (AMD EPYC).", "Our DFT code, PBEsol+U relaxation (18 atoms, 36 k-points, spin-polarised, 6 steps): 33 s on 16 vCPUs (AMD EPYC).", "Our DFT code, PBEsol+U single point with band energies, 3 runs (18 atoms, 200 k-points, spin-polarised): from 23 s (bands at 54 k-points) to 28 s (bands at 107 k-points) on 16 vCPUs (AMD EPYC), summing to 77 s.", "Our DFT code, PBEsol+U DFPT permittivity and Born charges with their ground state (18 atoms, 72 k-points, 288-point k-mesh for the field's response in a reduced basis, spin-polarised): 4.8 min on 16 vCPUs (AMD EPYC).", "phonopy, phonon spectrum and thermal properties from given force constants (9 atoms): 4 s on 4 vCPUs (AMD EPYC).", "phonopy, phonon density of states from given force constants (9 atoms): 2 s on 4 vCPUs (AMD EPYC).", "phonopy, phonon dispersion from given force constants (9 atoms): 1 s on 4 vCPUs (AMD EPYC).", "Together these used 10 vCPU-hours."]}}